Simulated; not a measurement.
{"formula": "Zn3P2S8", "space_group": "P-3m1", "property": "spin–orbit splittings at the band edges", "method": {"name": "r²SCAN with spin–orbit coupling", "program": "dft", "known_error": "In our tests on 11 semiconductors with no atom heavier than tellurium, r²SCAN's split-off energies were typically 5% under the measured ones (in Carrier and Wei, arXiv:cond-mat/0403409), while its gaps are usually too narrow, and its spin splittings have had only one test against measurement (Sakano et al., arXiv:1205.3005)."}, "notes": ["The bands, and so the gap, were made self-consistent with spin–orbit coupling, with no atom moved.", "The crystal has an inversion, which with time reversal keeps every level twofold, so no band's spins are split.", "Coordinates of k are in the reciprocal axes of the conventional cell.", "The remaining notes are on the crystal's structure and ground state.", "The gap in r²SCAN is typically 20 to 30% too narrow, by our tests."], "structure": {"cell": {"a": 7.564, "c": 5.698}, "sites": [["Zn", "3e", 0.5, 0, 0], ["P", "2d", "1/3", "2/3", 0.3819], ["S", "2d", "1/3", "2/3", 0.7404], ["S", "6i", 0.1874, 0.8126, 0.2479]], "relaxed_in": "r²SCAN", "starting_structure": "a calculated one from the Open Quantum Materials Database"}, "values": {"r²SCAN_gap_without_the_coupling_eV": 2.17, "r²SCAN_gap_with_the_coupling_eV": 2.17, "valence_top_at": "Γ", "conduction_bottom_at": "near k = (0, 0, 0.33)", "valence_spin_splitting_meV": 0, "valence_spin_splitting_coefficient_α_eV_Å": 0, "conduction_spin_splitting_meV": 0, "conduction_spin_splitting_coefficient_α_eV_Å": 0}, "measured": ["Measured on Zn3(PS4)2 (cubic): band gap 3.3 eV.", "Measured on Zn3(PS4)2 (P-4n2): band gap 3.12 eV (optical)."], "ground_state": {"method": "r²SCAN", "program": "dft", "energy_above_hull_meV_per_atom": 83, "magnetic_order": "none"}, "notes_on_the_results": {"notes": ["Without the coupling, neither edge is a threefold level that lies clear of the other bands, so no split-off energy is given.", "The remaining notes are on the crystal's structure and ground state.", "The crystal lies 83 meV per atom above another structure of this formula, a measured one (COD 1531661) in space group P-4n2."]}, "run_times": {"this_property": ["r²SCAN+SOC single point with band energies (13 atoms, 36 k-points, with a search for the band edges over many further k-points): 9 s on 16 vCPUs (Intel Xeon)."]}}